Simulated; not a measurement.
{"formula": "Nb2Pd9Pt", "space_group": "P4/mmm", "property": "Bader charges", "method": {"name": "r²SCAN, with Bader's analysis of the density", "program": "our DFT code", "known_error": "In our tests on over 100 crystals, our DFT code's and VASP's mean charges of an element differed by 0.01 e in the median, and by about 0.3 e at most, in perchlorates, where our DFT code's match a calculation with all the electrons."}, "notes": ["Sites are numbered by element in the order of the structure's list, and are given only where an element's atoms differ by 0.05 e or more.", "A Bader charge is not an oxidation state: in a salt it's usually smaller, and in an alloy it also counts how the atoms share the space.", "Our own script averages the atoms' charges, and gives any maximum of the density on a bond between two like atoms of a non-metal or metalloid to those atoms.", "Electrons between the atoms, as in an electride, count as an atom's unless the density has a maximum there.", "The values leave out spin–orbit coupling."], "structure": {"cell": {"a": 3.938, "c": 11.771}, "sites": [["Nb", "2g", 0, 0, 0.3245], ["Pd", "1c", 0.5, 0.5, 0], ["Pd", "2e", 0, 0.5, 0.5], ["Pd", "2h", 0.5, 0.5, 0.337], ["Pd", "4i", 0, 0.5, 0.1728], ["Pt", "1a", 0, 0, 0]], "relaxed_in": "r²SCAN", "starting_structure": "a calculated one from the Alexandria database"}, "values": {"mean_charges_e": {"Nb": 1.53, "Pd": -0.3, "Pt": -0.37}, "charges_of_unlike_sites_e": {"Pd1": 0.02, "Pd2": -0.45, "Pd3": -0.44, "Pd4": -0.23}, "mean_basin_volumes_Å3": {"Nb": 12.6, "Pd": 15.5, "Pt": 17.9}}, "ground_state": {"method": "r²SCAN", "program": "our DFT code", "energy_above_hull_meV_per_atom": 63, "magnetic_order": "none"}, "run_times": {"this_property": ["Our DFT code, r²SCAN single point with Bader charges (12 atoms, 486 k-points): 69 s on 4 vCPUs (Intel Xeon)."]}}